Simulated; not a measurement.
{"formula": "Ba2CuO2Cl", "space_group": "R-3m", "property": "vacancy", "of": {"defect": "Cl vacancy", "charge": 0}, "method": {"name": "r²SCAN supercell, relaxed in a fixed cell", "program": "dft", "known_error": "In 25 pure metals the vacancy's energy was 0.3 eV from the measured one on average and up to 1.1 eV off, and five vacancies other than O's in compounds with a gap were 0.2 to 1.1 eV too low; no alloy or metallic compound was checked, and of magnetic compounds only two oxides, whose O vacancies were 0.3 and 0.9 eV too high."}, "notes": ["It is in a supercell of 60 atoms that repeats every 11.3 Å.", "In the compound the chemical potential of Cl is at most its element's, and wherever it is lower, the vacancy costs less by as much.", "Only the neutral defect was calculated, though in a crystal with a gap a charged one may cost less.", "The remaining notes are on the crystal's structure and ground state.", "r²SCAN puts Cu's and Ag's filled d levels too high, so such a compound's gap is typically 0.8 to 1.5 eV too narrow, and can close."], "structure": {"cell": {"a": 4.282, "c": 28.382}, "sites": [["Ba", "6c", 0, 0, 0.2456], ["Cu", "3a", 0, 0, 0], ["O", "6c", 0, 0, 0.063], ["Cl", "3b", 0, 0, 0.5]], "relaxed_in": "r²SCAN", "starting_structure": "a measured one from the Crystallography Open Database"}, "values": {"formation_energy_with_its_atom_put_in_its_element_eV": 4.91, "the_same_with_no_atom_moved_eV": 4.91, "element_as": "Cl₂ molecules", "change_of_net_moment_muB": 1.0}, "ground_state": {"method": "r²SCAN", "program": "dft", "energy_above_hull_meV_per_atom": 0, "magnetic_order": "none"}, "notes_on_the_results": {"notes": ["Relaxing moves the nearest atoms: 6 Ba by under 0.01 Å; 6 O by 0.01 Å inwards.", "The crystal's gap in r²SCAN is 2.59 eV, and the vacancy leaves 1.0 electrons in it, about 1.4 eV above the valence band. Its empty levels lie down to about 0.1 eV under the conduction band.", "A learned potential (PET-OMat) gave DFT its first guess, and found no other low minimum by pushing the atoms around this vacancy."]}, "run_times": {"this_property": ["The learned potential PET-OMat, relaxations of a supercell with a vacancy (59 atoms, 1 defect position): 51 s on 16 vCPUs (AMD EPYC).", "r²SCAN relaxation in a fixed cell, 3 runs (8 k-points, 4 steps): from 29 s (60 atoms) to 61 s (59 atoms, spin-polarised) on 16 vCPUs (AMD EPYC), summing to 2.0 min.", "r²SCAN single point, 4 runs (59 atoms, spin-polarised): from 44 s to 92 s (both of those: 8 k-points) on 16 vCPUs (AMD EPYC), summing to 3.9 min.", "r²SCAN single point, 2 runs (6 atoms): 8 s (80 k-points) and 17 s (180 k-points) on 4 vCPUs (AMD EPYC).", "Together these used 1.8 vCPU-hours.", "Its runs, timed or not, include those on the perfect crystal, but not any shared ones behind its element's energy."]}}